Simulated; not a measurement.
{"material": "amorphous SiO₂/largely crystalline HfO₂ with an oxide layer of 75% Rb and 25% Ga", "family": "dipole layers between amorphous silica and largely crystalline hafnia", "design": {"dopant": "Ga", "codopant": "Rb", "share": 75}, "added_cations_1e14_per_cm2": {"Ga": 1.81, "Rb": 5.44}, "method": "Learned potentials made this structure. NEP89 quenched the two films, and PET-MAD relaxed them, and then, with every mass set to 25 u, melted the middle of the stack at 5000 K, held it at 3200 K for 4.5 ps, cooled it to 1400 K in 9 ps and then to 100 K, and relaxed it. r²SCAN at 500 eV (PAW, Γ point, dipole correction) then relaxed it for up to 12 steps, towards 0.12 eV/Å. Atoms tagged 0 stayed where the potentials put them, and those tagged 2 moved as one body. The undoped stacks' and crystalline oxides' values were calculated beforehand in the DFT code, with the same PAW files. A threshold shift is the vacuum step of a blank, which is the same stack with a layer of HfO₂, less this stack's.", "check_against_measurements": "This method missed its check: for six elements, differences between mean shifts were 0.32 V off, where 0.25 was allowed and predicting no change gives 0.44. That supports a large change's direction, and not its size. The other quantities are unchecked. No measured shift was compared for Ga. No measured shift was compared for Rb.", "limits": "There is no silicon channel, gate metal or fixed charge, and the layer was put at the interface by hand. The potentials have no explicit long-range electrostatics. PET-MAD's energies favour large dipoles more than r²SCAN's do, so it probably exaggerates differences between layers. The slab's free faces can set its gap. The melt's height is fixed by an assumed volume for each oxide, which the added thickness mostly repeats.", "note": "This is one small glass. Its step scatters from glass to glass by 0.6 to 1.2 V, depending on the layer, so only the mean of many is a prediction. A state's shares are as the DFT code divides it among the atoms, and another division would give other shares.", "zero_of_the_shifts": "The blank only adds HfO₂ to HfO₂, which should shift nothing, yet its vacuum step lies 0.26 ± 0.05 V from that of the stack with no layer, for an unknown cause. So the zero of these shifts is unsure by about that much, and those from the blank were mostly more negative than the measured ones.", "threshold_shift_of_all_cells_V": {"mean": -1.394, "standard_error": 0.114, "cells": 125, "mean_from_the_stack_with_no_layer": -1.127}, "r2SCAN": {"vacuum_step_hafnia_less_silica_eV": -0.347, "slab_gap_eV": 3.997, "highest_filled_state_shares": {"O": 0.94, "Si": 0.0, "Hf": 0.05, "Ga": 0.0, "Rb": 0.01}, "lowest_empty_state_shares": {"O": 0.56, "Si": 0.08, "Hf": 0.08, "Ga": 0.03, "Rb": 0.25}, "threshold_shift_V": -1.076, "largest_force_left_eV_per_angstrom": 0.628, "dopants": {"Ga": {"effective_coordination_number": 4.77, "oxygen_bond_angstrom": 1.939, "share_of_its_oxygens_on_Si": 0.4, "share_of_its_oxygens_on_Hf": 0.7}, "Rb": {"effective_coordination_number": 5.3, "oxygen_bond_angstrom": 2.892, "share_of_its_oxygens_on_Si": 0.54, "share_of_its_oxygens_on_Hf": 0.62}}, "Si_O_Si_bridges": 43, "oxygens_on_one_Si": 10, "O_O_bonds": 0}, "structure_from_the_learned_potentials": {"cell_angstrom": [10.5, 10.5, 29.0], "elements": "O O Si O O O O O O Si Si O Si Si Si O O O Si O O O Si O O O Si Si O O Si O O O Si O Si O O Si O O O O O Si O Si O Si Si O O Si Si Si O O O O O Si O O O O Si Si O O O O Hf Hf O Hf O O Hf O Hf O O Hf Hf O Hf O Hf O O O O O O Hf O O O O O Hf O Hf O O Hf Hf O O Hf O O O O O O O O O Hf O O O O Hf O O Hf Hf Hf O O Hf O Hf Hf O O O O O Hf O O O Ga O Rb Rb Rb Rb Ga O Rb Rb O O", "tags": "10000100011111010100010000011110100100011101110110011100100100010010101011121212111122212122221111112211112121212221212212112212111122222222112211111111111111", "positions_angstrom": [[5.35, 4.229, 10.124], [2.27, 1.735, 8.304], [4.449, 5.534, 6.106], [8.019, 7.15, 5.114], [8.524, 3.012, 6.338], [0.697, 4.22, 10.265], [5.318, 6.712, 5.365], [0.569, 9.319, 8.554], [6.514, 10.289, 7.604], [3.007, 0.802, 9.445], [2.883, 6.981, 11.924], [5.805, 8.544, 9.593], [7.898, 2.392, 12.125], [1.395, 0.474, 16.379], [6.81, 8.898, 8.421], [10.318, 4.038, 12.966], [5.598, 1.404, 5.741], [8.343, 9.047, 9.068], [6.651, 0.181, 6.006], [6.735, 7.722, 7.311], [9.37, 0.597, 7.757], [1.31, 9.56, 15.568], [8.494, 4.187, 7.451], [1.124, 5.967, 8.229], [9.398, 8.479, 6.805], [2.342, 7.92, 7.083], [1.857, 1.486, 6.716], [9.628, 3.868, 10.123], [4.517, 1.092, 10.029], [3.845, 5.609, 11.91], [8.973, 4.882, 12.66], [7.057, 4.287, 8.151], [3.247, 3.191, 11.662], [2.818, 5.676, 6.012], [5.484, 4.293, 8.496], [1.499, 1.893, 13.3], [4.62, 2.615, 6.239], [8.17, 0.663, 5.569], [8.886, 5.684, 7.035], [5.554, 8.37, 11.208], [2.309, 7.235, 13.359], [6.538, 7.422, 11.958], [1.88, 10.378, 6.484], [3.981, 1.014, 12.617], [8.896, 2.578, 10.823], [1.579, 5.449, 9.687], [4.791, 5.529, 7.702], [2.591, 1.774, 12.134], [3.931, 8.131, 11.404], [1.972, 9.331, 7.718], [1.638, 6.504, 6.763], [8.992, 5.164, 11.0], [8.7, 1.515, 13.256], [3.899, 4.406, 10.84], [9.27, 1.555, 6.434], [6.573, 7.714, 5.692], [1.715, 6.682, 10.753], [0.367, 1.914, 6.157], [4.869, 4.063, 5.506], [6.434, 1.859, 11.729], [4.868, 2.918, 7.84], [9.285, 6.987, 6.152], [3.149, 9.836, 8.709], [8.769, 6.057, 13.754], [9.59, 3.572, 8.479], [6.321, 9.27, 5.219], [5.189, 0.85, 11.504], [9.541, 9.507, 8.061], [2.077, 0.968, 10.795], [3.066, 2.214, 5.919], [3.021, 4.762, 9.537], [0.346, 6.641, 5.761], [8.85, 5.652, 15.847], [8.394, 4.19, 19.666], [10.14, 0.473, 20.208], [3.096, 0.681, 22.349], [4.489, 0.573, 18.232], [8.346, 9.772, 21.87], [4.718, 9.791, 19.668], [6.594, 7.368, 23.884], [10.07, 1.76, 18.524], [10.27, 6.982, 16.324], [10.038, 5.68, 20.238], [10.216, 2.434, 14.21], [10.095, 5.928, 22.36], [3.092, 4.554, 23.834], [8.349, 3.264, 23.457], [7.046, 6.454, 16.197], [4.847, 8.515, 23.454], [6.608, 10.447, 20.153], [1.347, 7.044, 22.068], [4.844, 1.799, 22.064], [4.846, 7.047, 22.066], [3.094, 9.805, 23.817], [8.169, 8.038, 18.526], [8.46, 9.692, 19.692], [2.759, 1.308, 16.356], [8.718, 0.236, 18.061], [6.57, 3.238, 19.709], [1.29, 8.119, 18.182], [10.094, 7.367, 23.883], [3.096, 5.928, 22.36], [2.916, 0.467, 20.203], [1.475, 4.17, 19.72], [1.38, 5.631, 18.363], [4.838, 5.533, 18.158], [6.595, 5.931, 22.357], [4.972, 4.341, 19.816], [10.1, 2.114, 23.877], [1.17, 0.203, 18.018], [8.346, 8.518, 23.455], [10.155, 3.16, 20.079], [8.351, 4.523, 21.877], [1.35, 1.798, 22.058], [1.341, 9.77, 21.87], [6.701, 5.81, 20.088], [6.598, 9.81, 23.826], [3.092, 8.426, 19.861], [4.851, 9.771, 21.871], [10.1, 4.556, 23.835], [1.363, 9.55, 19.753], [3.096, 2.111, 23.884], [5.225, 8.144, 18.496], [3.026, 7.097, 16.471], [4.841, 4.52, 21.878], [4.845, 3.264, 23.459], [8.604, 5.55, 18.028], [6.596, 4.557, 23.828], [3.191, 6.876, 18.515], [6.62, 6.725, 18.187], [10.117, 6.92, 18.69], [3.145, 5.627, 20.241], [8.344, 7.047, 22.066], [10.098, 0.679, 22.351], [6.596, 2.117, 23.88], [1.346, 8.514, 23.455], [6.596, 0.682, 22.352], [3.098, 7.364, 23.886], [10.095, 9.808, 23.825], [8.347, 1.798, 22.064], [10.151, 8.429, 20.051], [8.64, 2.984, 18.083], [1.348, 3.263, 23.456], [1.346, 4.519, 21.875], [5.801, 9.902, 11.781], [3.416, 3.153, 19.436], [1.422, 7.904, 16.298], [7.668, 3.866, 12.806], [2.192, 4.887, 14.93], [3.916, 9.338, 14.447], [9.224, 8.034, 11.561], [8.632, 9.409, 15.695], [2.969, 1.635, 18.341], [0.069, 1.328, 15.922], [6.52, 1.842, 17.18], [5.76, 5.793, 13.854], [1.355, 2.731, 18.251], [9.459, 3.83, 15.45]]}, "structure_after_r2SCAN": {"cell_angstrom": [10.5, 10.5, 29.0], "elements": "O O Si O O O O O O Si Si O Si Si Si O O O Si O O O Si O O O Si Si O O Si O O O Si O Si O O Si O O O O O Si O Si O Si Si O O Si Si Si O O O O O Si O O O O Si Si O O O O Hf Hf O Hf O O Hf O Hf O O Hf Hf O Hf O Hf O O O O O O Hf O O O O O Hf O Hf O O Hf Hf O O Hf O O O O O O O O O Hf O O O O Hf O O Hf Hf Hf O O Hf O Hf Hf O O O O O Hf O O O Ga O Rb Rb Rb Rb Ga O Rb Rb O O", "tags": "10000100011111010100010000011110100100011101110110011100100100010010101011121212111122212122221111112211112121212221212212112212111122222222112211111111111111", "positions_angstrom": [[5.394, 4.334, 10.124], [2.27, 1.735, 8.304], [4.449, 5.534, 6.106], [8.019, 7.15, 5.114], [8.524, 3.012, 6.338], [0.787, 4.167, 10.169], [5.318, 6.712, 5.365], [0.569, 9.319, 8.554], [6.514, 10.289, 7.604], [3.072, 0.805, 9.417], [2.839, 7.022, 11.951], [5.778, 8.514, 9.563], [8.02, 2.344, 12.063], [2.058, 0.535, 15.814], [6.81, 8.898, 8.421], [10.334, 3.903, 12.532], [5.598, 1.404, 5.741], [8.337, 9.055, 9.06], [6.651, 0.181, 6.006], [6.735, 7.722, 7.311], [9.37, 0.597, 7.757], [2.012, 9.653, 14.984], [8.494, 4.187, 7.451], [1.124, 5.967, 8.229], [9.398, 8.479, 6.805], [2.342, 7.92, 7.083], [1.857, 1.486, 6.716], [9.717, 3.793, 10.076], [4.612, 1.04, 9.957], [3.768, 5.641, 12.012], [9.032, 4.844, 12.385], [7.057, 4.287, 8.151], [3.436, 3.185, 11.559], [2.818, 5.676, 6.012], [5.484, 4.293, 8.496], [1.742, 1.987, 13.209], [4.62, 2.615, 6.239], [8.17, 0.663, 5.569], [8.886, 5.684, 7.035], [5.529, 8.309, 11.179], [2.165, 7.329, 13.358], [6.475, 7.3, 11.892], [1.88, 10.378, 6.484], [4.17, 1.018, 12.56], [8.982, 2.48, 10.734], [1.595, 5.472, 9.695], [4.791, 5.529, 7.702], [2.809, 1.784, 12.065], [3.89, 8.139, 11.4], [1.972, 9.331, 7.718], [1.638, 6.504, 6.763], [8.981, 5.126, 10.749], [8.822, 1.514, 13.232], [3.96, 4.514, 10.861], [9.27, 1.555, 6.434], [6.573, 7.714, 5.692], [1.658, 6.684, 10.805], [0.367, 1.914, 6.157], [4.869, 4.063, 5.506], [6.59, 1.761, 11.628], [4.868, 2.918, 7.84], [9.285, 6.987, 6.152], [3.149, 9.836, 8.709], [9.06, 6.112, 13.345], [9.59, 3.572, 8.479], [6.321, 9.27, 5.219], [5.32, 0.791, 11.417], [9.541, 9.507, 8.061], [2.194, 0.966, 10.784], [3.066, 2.214, 5.919], [3.084, 4.907, 9.572], [0.346, 6.641, 5.761], [9.456, 5.833, 15.37], [9.128, 4.23, 19.062], [10.892, 0.485, 19.59], [3.856, 0.713, 21.716], [5.181, 0.542, 17.503], [9.105, 9.805, 21.237], [5.465, 9.849, 19.034], [7.354, 7.4, 23.251], [10.793, 1.79, 17.936], [10.961, 7.08, 15.709], [10.864, 5.703, 19.579], [10.469, 2.463, 13.973], [10.855, 5.961, 21.727], [3.851, 4.587, 23.201], [9.109, 3.296, 22.824], [7.687, 6.685, 15.693], [5.607, 8.548, 22.821], [7.347, 10.499, 19.515], [2.107, 7.077, 21.435], [5.604, 1.831, 21.43], [5.606, 7.079, 21.433], [3.853, 9.837, 23.184], [8.921, 8.096, 17.94], [9.207, 9.732, 19.095], [3.388, 1.433, 15.737], [9.417, 0.29, 17.478], [7.284, 3.314, 19.073], [2.054, 8.137, 17.516], [10.854, 7.399, 23.25], [3.856, 5.96, 21.727], [3.687, 0.52, 19.556], [2.171, 4.235, 19.115], [2.129, 5.636, 17.677], [5.567, 5.607, 17.509], [7.355, 5.963, 21.724], [5.684, 4.416, 19.181], [10.859, 2.146, 23.244], [1.969, 0.256, 17.457], [9.106, 8.551, 22.822], [10.879, 3.188, 19.496], [9.11, 4.555, 21.244], [2.11, 1.831, 21.425], [2.101, 9.802, 21.237], [7.412, 5.868, 19.509], [7.358, 9.843, 23.193], [3.858, 8.464, 19.226], [5.611, 9.804, 21.238], [10.86, 4.589, 23.202], [2.119, 9.54, 19.125], [3.856, 2.143, 23.251], [5.956, 8.263, 17.827], [3.777, 7.131, 15.789], [5.601, 4.553, 21.245], [5.605, 3.296, 22.826], [9.302, 5.621, 17.452], [7.356, 4.59, 23.195], [3.854, 6.948, 17.835], [7.323, 6.832, 17.66], [10.899, 7.004, 18.047], [3.86, 5.678, 19.59], [9.104, 7.08, 21.433], [10.857, 0.712, 21.718], [7.355, 2.149, 23.247], [2.106, 8.546, 22.822], [7.355, 0.714, 21.719], [3.858, 7.397, 23.253], [10.855, 9.841, 23.192], [9.107, 1.83, 21.431], [10.914, 8.45, 19.433], [9.357, 3.015, 17.518], [2.108, 3.295, 22.823], [2.106, 4.551, 21.242], [5.882, 9.826, 11.734], [4.179, 3.188, 18.768], [2.17, 7.812, 15.224], [7.733, 3.85, 12.678], [2.778, 4.199, 15.301], [5.019, 9.75, 14.905], [9.224, 8.066, 11.458], [9.368, 9.462, 15.207], [3.675, 1.629, 17.785], [0.642, 1.377, 15.603], [7.24, 1.939, 16.593], [5.808, 5.811, 13.982], [2.073, 2.8, 17.659], [10.039, 3.986, 15.105]]}, "run_times": ["melt and quench of 2 cells with the learned potential PET-MAD, 64 runs (158 atoms): 2,617 to 5,335 s each on 4 vCPUs (AMD EPYC, Intel Xeon).", "r²SCAN relaxation, 125 runs (158 atoms): 124 to 1,173 s each on 16 vCPUs (AMD EPYC, Intel Xeon).", "HSE06 single point, 4 runs (158 atoms): 615 to 832 s each on 16 vCPUs (Intel Xeon)."]}